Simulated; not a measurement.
{"formula": "Cs3RuCl6", "space_group": "C2/m", "property": "electric field gradients and quadrupole couplings", "method": {"name": "r²SCAN+rVV10", "program": "dft", "known_error": "In our tests on 74 crystals, none a known magnet or with a U, 83 quadrupole couplings lay typically 10% from the measured ones, but small ones can be far off, and in four salts with nearly degenerate d orbitals Fe's Mössbauer splittings were mostly 1.6 to 3 times too large."}, "notes": ["The gradients are for atoms at rest. Vzz is the tensor's principal value of largest size. A coupling is the size of eQVzz/h, for the isotope's tabulated quadrupole moment Q (Stone, IAEA, INDC(NDS)-0833, 2021). A site's number counts its element's sites in the structure's order.", "The gradients are those of the magnetic state, whose order, uneven filling of the orbitals or slight distortion can give a site a gradient or an asymmetry that the structure's symmetry forbids. Where it makes a site's atoms differ, the largest is given. An NQR line leaves out the hyperfine field of that order, which would split it.", "The remaining notes are on the crystal's structure and ground state.", "Without a U, the gap in r²SCAN+rVV10 of a compound with moments on an open d shell can be several times too narrow.", "r²SCAN+rVV10 can choose the wrong magnetic order, or give one to a crystal that really has none."], "caution": "The crystal's structure or ground state is in some doubt; see the notes after the results.", "structure": {"cell": {"a": 12.928, "b": 7.441, "c": 8.098, "beta": 121.69}, "sites": [["Cs", "2a", 0, 0, 0], ["Cs", "4i", 0.2332, 0, 0.7361], ["Ru", "2d", 0, 0.5, 0.5], ["Cl", "4i", 0.2964, 0, 0.2308], ["Cl", "8j", 0.0496, 0.2746, 0.346]], "relaxed_in": "r²SCAN+rVV10", "starting_structure": "a calculated one from the Alexandria database"}, "values": {"sites": {"Cs1": {"Vzz_1e21_V_per_m2": -5.73, "asymmetry": 0.29, "isotope": "133Cs", "quadrupole_coupling_size_MHz": 0.475, "highest_NQR_line_MHz": 0.101}, "Cs2": {"Vzz_1e21_V_per_m2": 2.59, "asymmetry": 0.31, "isotope": "133Cs", "quadrupole_coupling_size_MHz": 0.215, "highest_NQR_line_MHz": 0.046}, "Ru": {"Vzz_1e21_V_per_m2": 18.4, "asymmetry": 0.02, "isotope": "101Ru", "quadrupole_coupling_size_MHz": 205, "highest_NQR_line_MHz": 61.5}, "Cl1": {"Vzz_1e21_V_per_m2": 14.7, "asymmetry": 0.07, "Vzz_axis": "towards a neighbouring Ru", "isotope": "35Cl", "quadrupole_coupling_size_MHz": 29.1, "highest_NQR_line_MHz": 14.6}, "Cl2": {"Vzz_1e21_V_per_m2": 14.5, "asymmetry": 0.21, "Vzz_axis": "towards a neighbouring Ru", "isotope": "35Cl", "quadrupole_coupling_size_MHz": 28.7, "highest_NQR_line_MHz": 14.4}}}, "ground_state": {"method": "r²SCAN+rVV10", "program": "dft", "energy_above_hull_meV_per_atom": 52, "magnetic_order": "ferromagnetic", "kind_of_order_is_decided_in_this_method": false}, "notes_on_the_results": {"notes": ["By Löwdin's projections, Cl1's p orbital along the axis of Vzz holds 1.64 electrons, and the two across it 1.89 each on average; Cl2's p orbital along the axis of Vzz holds 1.64 electrons, and the two across it 1.88 each on average. These counts move charge from anions to cations, so they compare only between sites with like neighbours, and to about 0.03 electron. In our tests such counts followed large changes of a gradient, but not always those of about 10%.", "The remaining notes are on the crystal's structure and ground state.", "The magnetic order is undecided, since the lowest states are too close to rank with confidence. The spins lie 7.4 Å or more apart and hardly couple, so they would be paramagnetic at all but the lowest temperatures.", "The ground state leaves out spin–orbit coupling, which is strong on Ru, and can change or remove the moments, and with them the order and any gap."]}, "run_times": {"this_property": ["r²SCAN+rVV10 single point with electric field gradients (10 atoms, 120 k-points, spin-polarised): 42 s on 16 vCPUs (Intel Xeon).", "r²SCAN+rVV10 single point (10 atoms, 120 k-points, spin-polarised): 47 s on 16 vCPUs (Intel Xeon).", "Together these used 24 vCPU-minutes."]}}